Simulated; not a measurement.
{"formula": "CrFeSi", "space_group": "Cmmm", "property": "altermagnetism and spin splitting", "method": {"name": "r²SCAN", "program": "dft", "known_error": "Its classing of a given order agreed with a second analysis for all 137 antiferromagnets in our tests, so it is as sure as the calculated order and structure."}, "notes": ["The remaining notes are on the crystal's structure and ground state.", "r²SCAN puts the magnetic metals Cr, Fe and Co too low in energy beside many of their compounds, so one that has been made can seem unstable, most of all where that element is among its competing phases.", "r²SCAN can give a metal moments that are too large, or that the real one lacks, and can choose the wrong order."], "values": {"is_altermagnet": false, "largest_spin_moment_within_a_sphere_μB": 1.87}, "structure": {"cell": {"a": 3.822, "b": 12.009, "c": 2.88}, "sites": [["Cr", "2a", 0, 0, 0], ["Cr", "2c", 0.5, 0, 0.5], ["Fe", "4i", 0, 0.3294, 0], ["Si", "4j", 0, 0.169, 0.5]], "relaxed_in": "r²SCAN", "starting_structure": "a calculated one from the Alexandria database"}, "ground_state": {"method": "r²SCAN", "program": "dft", "energy_above_hull_meV_per_atom": 106, "magnetic_order": "antiferromagnetic"}, "notes_on_the_results": {"notes": ["In the calculated order, spins are opposed in all of the Cr1–Cr2 pairs at 2.39 Å and in none of the Cr2–Fe pairs at 2.50 Å. An element's sites are numbered as they come in the structure. The real crystal's pattern can be another.", "It isn't an altermagnet, since a translation takes one spin's atoms to the other's, which makes the two spins' bands the same at every k-point. None of the orders that were searched is one."]}}